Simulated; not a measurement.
{"formula": "LiGaO2", "space_group": "Pna2_1", "property": "the gap and the moments in a hybrid functional", "method": {"name": "a hybrid functional, starting from the crystal as relaxed in r²SCAN", "program": "dft", "settings": {"hybrid": "PBE0"}, "run_in": "PBE0", "as_run": ["The DFT code calculated the crystal as relaxed in r²SCAN, with no atom moved, in PBE0, which has 25% exact exchange at every range, with the rest of exchange and correlation from PBE."], "in_general": "Bands and any moments are made self-consistent in the hybrid from the ground state's magnetic order, with atoms held and without spin–orbit coupling. The less a crystal screens, the more exact exchange it needs. In our tests against 125 nonmagnetic solids' measured gaps, HSE06 was mostly nearer where PBE0 gave under 5 eV, which averaged 0.5 too wide. PBE0 was nearer above. Beyond 6.5 eV both fell short. The DFT code gives the levels and the moments, and our own scripts find the band edges among them."}, "notes": ["The DFT code calculated the crystal as relaxed in r²SCAN, with no atom moved, in PBE0, which has 25% exact exchange at every range, with the rest of exchange and correlation from PBE."], "structure": {"cell": {"a": 5.394, "b": 6.35, "c": 5.007}, "sites": [["Li", "4a", 0.0821, 0.1243, 0], ["Ga", "4a", 0.0828, 0.6261, -0.0042], ["O", "4a", 0.07, 0.6133, 0.6258], ["O", "4a", 0.0911, 0.1374, 0.6053]], "relaxed_in": "r²SCAN", "starting_structure": "a measured one from the Crystallography Open Database"}, "values": {"band_gap_by_PBE0_in_eV": 5.81}, "notes_on_the_results": {"notes": ["Band gap (PBE0): 5.81 eV, direct, at Γ. r²SCAN's own gap is 3.97 eV, and direct."]}, "run_times": {"this_calculation": ["PBE0 single point with band energies (16 atoms, 36 k-points, bands at 4 k-points): 55 s on 16 vCPUs (Intel Xeon)."]}}